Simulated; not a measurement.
{"formula": "Y2Ir5SnSi2", "space_group": "P4/mbm", "property": "Bader charges", "method": {"name": "r²SCAN, with Bader's analysis of the density", "program": "our DFT code", "known_error": "In our tests on over 100 crystals, our DFT code's and VASP's mean charges of an element differed by 0.01 e in the median, and by about 0.3 e at most, in perchlorates, where our DFT code's match a calculation with all the electrons."}, "notes": ["Sites are numbered by element in the order of the structure's list, and are given only where an element's atoms differ by 0.05 e or more.", "A Bader charge is not an oxidation state: in a salt it's usually smaller, and in an alloy it also counts how the atoms share the space.", "Our own script averages the atoms' charges, and gives any maximum of the density on a bond between two like atoms of a non-metal or metalloid to those atoms.", "Electrons between the atoms, as in an electride, count as an atom's unless the density has a maximum there.", "The values leave out spin–orbit coupling."], "structure": {"cell": {"a": 9.685, "c": 3.572}, "sites": [["Y", "4g", 0.1763, 0.6763, 0], ["Ir", "2c", 0, 0.5, 0.5], ["Ir", "8j", 0.069, 0.2169, 0.5], ["Sn", "2a", 0, 0, 0], ["Si", "4g", 0.3785, 0.8785, 0]], "relaxed_in": "r²SCAN", "starting_structure": "a calculated one from the Alexandria database"}, "values": {"mean_charges_e": {"Y": 1.81, "Ir": -1.3, "Sn": 0.71, "Si": 1.08}, "charges_of_unlike_sites_e": {"Ir1": -1.4, "Ir2": -1.27}, "mean_basin_volumes_Å3": {"Y": 13.2, "Ir": 21.2, "Sn": 16.8, "Si": 9.1}}, "ground_state": {"method": "r²SCAN", "program": "our DFT code", "energy_above_hull_meV_per_atom": 66, "magnetic_order": "none"}, "run_times": {"this_property": ["Our DFT code, r²SCAN single point with Bader charges (20 atoms, 252 k-points): 39 s on 16 vCPUs (Intel Xeon)."]}}